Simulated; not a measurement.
{"material": "amorphous SiO₂/largely crystalline HfO₂ with an oxide layer of 75% Pm and 25% Pb", "family": "dipole layers between amorphous silica and largely crystalline hafnia", "design": {"dopant": "Pm", "codopant": "Pb", "share": 25}, "added_cations_1e14_per_cm2": {"Pb": 1.81, "Pm": 5.44}, "method": "Learned potentials made this structure. NEP89 quenched the two films, and PET-MAD relaxed them, and then, with every mass set to 25 u, melted the middle of the stack at 5000 K, held it at 3200 K for 4.5 ps, cooled it to 1400 K in 9 ps and then to 100 K, and relaxed it. r²SCAN in our DFT code at 500 eV (PAW, Γ point, dipole correction) then relaxed it for up to 12 steps, towards 0.12 eV/Å. Atoms tagged 0 stayed where the potentials put them, and those tagged 2 moved as one body. The undoped stacks' and crystalline oxides' values were calculated beforehand in our DFT code, with the same PAW files. A threshold shift is the vacuum step of a blank, which is the same stack with a layer of HfO₂, less this stack's. The learned potential is poor for open 4f shells, so it melted La in place of Pm, and only the DFT relaxation tells the two apart. There Pm is trivalent, with its 4f electrons held in the core, so their levels are left out of the gap.", "check_against_measurements": "This method missed its check: for six elements, differences between mean shifts were 0.32 V off, where 0.25 was allowed and predicting no change gives 0.44. That supports a large change's direction, and not its size. The other quantities are unchecked. No measured shift was compared for Pb. No measured shift was compared for Pm.", "limits": "There is no silicon channel, gate metal or fixed charge, and the layer was put at the interface by hand. The potentials have no explicit long-range electrostatics. PET-MAD's energies favour large dipoles more than r²SCAN's do, so it probably exaggerates differences between layers. The slab's free faces can set its gap. The melt's height is fixed by an assumed volume for each oxide, which the added thickness mostly repeats.", "note": "This is one small glass. Its step scatters from glass to glass by 0.6 to 1.2 V, depending on the layer, so only the mean of many is a prediction. A state's shares are as our DFT code divides it among the atoms, and another division would give other shares.", "caution": "Some of these results are doubtful; see the notes after them.", "zero_of_the_shifts": "The blank only adds HfO₂ to HfO₂, which should shift nothing, yet its vacuum step lies 0.26 ± 0.05 V from that of the stack with no layer, for an unknown cause. So the zero of these shifts is unsure by about that much, and those from the blank were mostly more negative than the measured ones.", "threshold_shift_of_all_cells_V": {"mean": -0.621, "standard_error": 0.069, "cells": 128, "mean_from_the_stack_with_no_layer": -0.356}, "r2SCAN": {"vacuum_step_hafnia_less_silica_eV": 0.474, "slab_gap_eV": 3.812, "highest_filled_state_shares": {"O": 0.95, "Si": 0.0, "Hf": 0.05, "Pm": 0.0, "Pb": 0.0}, "lowest_empty_state_shares": {"O": 0.48, "Si": 0.03, "Hf": 0.01, "Pm": 0.06, "Pb": 0.42}, "threshold_shift_V": -0.928, "largest_force_left_eV_per_angstrom": 0.064, "dopants": {"Pb": {"effective_coordination_number": 2.84, "oxygen_bond_angstrom": 2.291, "share_of_its_oxygens_on_Si": 0.33, "share_of_its_oxygens_on_Hf": 0.5}, "Pm": {"effective_coordination_number": 5.55, "oxygen_bond_angstrom": 2.359, "share_of_its_oxygens_on_Si": 0.41, "share_of_its_oxygens_on_Hf": 0.56}}, "Si_O_Si_bridges": 43, "oxygens_on_one_Si": 10, "O_O_bonds": 0}, "structure_from_the_learned_potentials": {"cell_angstrom": [10.5, 10.5, 30.0], "elements": "O O Si Si Si O O O Si O O Si O O Si O Si O Si Si O O O O O Si O Si O O O O Si O Si Si O O Si O O O O Si O O O O O O Si O O Si O O O O O O Si O Si O Si Si O O O Si Si O O O O O O O Hf O O Hf O Hf O Hf Hf O Hf O Hf Hf O O Hf O O O Hf O O O O O O Hf O O Hf O O Hf O O Hf O Hf O Hf O Hf Hf Hf O Hf O Hf O O O Hf O O O O O O O O O Hf O O Hf Pm O O O Pm Pm Pb O Pb Pm O O O O O Pm O O Pm", "tags": "1110001110011001101110100001111000000010001001111010111100111110101110002211112111212211122112112221222112211121111121111221221112121211221111121111111111111111111", "positions_angstrom": [[4.494, 9.27, 10.604], [9.698, 0.806, 10.724], [1.864, 6.788, 11.277], [5.177, 0.056, 7.075], [10.236, 8.836, 7.461], [8.065, 0.122, 8.774], [5.294, 5.607, 13.425], [1.945, 10.364, 10.967], [5.48, 1.349, 12.893], [1.141, 4.42, 7.854], [4.697, 5.555, 5.894], [10.382, 2.218, 11.112], [6.214, 0.694, 14.228], [2.021, 5.082, 5.49], [1.091, 3.98, 6.288], [1.047, 8.106, 11.691], [7.704, 0.398, 14.972], [6.965, 6.523, 7.038], [9.101, 10.083, 9.873], [4.826, 5.19, 9.58], [1.354, 6.396, 9.78], [5.476, 10.496, 8.638], [8.028, 6.852, 9.437], [4.266, 1.364, 6.676], [8.49, 2.088, 7.045], [3.159, 6.142, 6.02], [2.283, 10.496, 5.704], [5.038, 0.234, 10.182], [1.624, 5.632, 12.36], [1.324, 2.273, 10.327], [4.925, 6.818, 9.467], [9.384, 10.019, 6.665], [2.674, 8.983, 6.218], [4.204, 9.258, 6.795], [2.622, 1.268, 6.688], [8.585, 3.684, 6.701], [8.774, 4.814, 7.882], [2.877, 6.382, 7.607], [2.276, 1.043, 9.882], [6.706, 0.15, 6.469], [2.934, 7.616, 5.336], [1.292, 8.655, 7.05], [0.354, 10.192, 13.131], [8.154, 0.487, 7.196], [1.854, 2.555, 6.11], [8.253, 9.131, 10.842], [3.259, 4.71, 9.547], [3.932, 1.083, 13.256], [5.529, 4.67, 10.941], [9.471, 7.399, 7.268], [6.046, 4.518, 12.51], [7.084, 4.106, 6.111], [6.304, 7.577, 11.492], [10.338, 1.033, 13.88], [5.976, 0.733, 11.437], [3.499, 7.097, 11.531], [10.009, 3.853, 5.855], [5.543, 4.683, 8.258], [2.69, 9.087, 13.472], [8.738, 6.898, 12.043], [7.884, 7.556, 10.886], [7.562, 4.632, 12.931], [1.589, 9.498, 12.342], [2.164, 1.002, 8.248], [4.829, 7.724, 10.789], [2.068, 5.464, 8.671], [0.292, 2.224, 12.777], [3.852, 1.349, 10.156], [5.607, 2.963, 12.838], [8.352, 6.4, 7.9], [6.032, 5.204, 6.784], [10.206, 9.215, 9.041], [9.372, 3.325, 23.019], [1.866, 10.185, 22.4], [1.983, 1.764, 20.811], [2.402, 10.316, 19.346], [6.875, 6.242, 16.179], [9.395, 6.148, 14.765], [3.308, 8.586, 22.849], [8.72, 1.192, 13.961], [7.114, 0.723, 19.625], [5.48, 7.447, 17.026], [9.95, 8.669, 24.664], [5.931, 3.686, 21.701], [1.896, 1.59, 24.325], [3.077, 1.549, 22.662], [0.058, 1.841, 17.342], [2.403, 5.1, 20.849], [3.388, 1.615, 19.205], [4.126, 3.367, 22.815], [8.683, 1.406, 22.815], [0.577, 0.098, 20.644], [10.142, 0.394, 18.699], [6.807, 4.741, 23.56], [5.976, 10.484, 21.581], [4.904, 6.971, 19.035], [9.763, 7.019, 22.778], [7.209, 7.732, 24.59], [5.934, 6.605, 23.639], [2.262, 6.821, 18.928], [9.877, 10.16, 22.524], [1.501, 3.541, 22.526], [1.977, 8.637, 24.479], [6.809, 1.957, 22.124], [7.722, 1.106, 16.479], [0.623, 6.912, 24.239], [1.72, 6.801, 22.54], [4.493, 1.33, 20.884], [8.633, 4.96, 19.268], [1.956, 1.658, 17.489], [1.889, 5.016, 24.548], [3.414, 8.607, 19.122], [7.576, 6.681, 19.424], [0.196, 3.731, 16.303], [10.437, 5.682, 16.336], [9.99, 1.741, 21.171], [8.716, 5.229, 22.78], [10.185, 3.294, 18.879], [0.901, 3.491, 20.479], [5.209, 3.678, 19.807], [1.084, 6.906, 20.541], [3.02, 5.162, 22.84], [0.508, 3.374, 24.22], [7.501, 3.707, 18.061], [8.379, 8.528, 23.185], [9.892, 1.408, 24.507], [3.93, 5.172, 19.418], [10.213, 5.241, 20.791], [4.794, 1.634, 17.693], [7.376, 10.322, 23.183], [6.162, 7.484, 20.636], [9.913, 5.199, 24.56], [9.824, 6.187, 18.132], [5.393, 8.377, 22.402], [7.406, 6.816, 22.213], [0.093, 8.616, 20.25], [3.938, 6.752, 23.9], [4.304, 0.009, 23.087], [7.56, 9.011, 21.0], [7.747, 4.387, 21.05], [6.724, 1.824, 18.139], [2.832, 8.11, 20.999], [4.954, 5.728, 21.514], [0.684, 10.258, 24.113], [8.48, 9.079, 18.838], [5.05, 8.007, 15.015], [6.667, 8.83, 17.521], [7.973, 9.342, 14.961], [3.249, 6.501, 14.14], [7.367, 7.276, 14.118], [6.195, 4.242, 16.08], [4.426, 5.162, 17.292], [2.999, 3.178, 12.43], [9.782, 4.906, 12.734], [3.771, 8.725, 17.131], [0.386, 1.137, 15.376], [5.116, 9.264, 20.05], [2.596, 3.563, 18.998], [3.188, 4.099, 14.363], [2.658, 3.749, 16.465], [1.798, 6.037, 15.909], [9.59, 3.543, 10.886], [3.958, 10.027, 15.206]]}, "structure_after_r2SCAN": {"cell_angstrom": [10.5, 10.5, 30.0], "elements": "O O Si Si Si O O O Si O O Si O O Si O Si O Si Si O O O O O Si O Si O O O O Si O Si Si O O Si O O O O Si O O O O O O Si O O Si O O O O O O Si O Si O Si Si O O O Si Si O O O O O O O Hf O O Hf O Hf O Hf Hf O Hf O Hf Hf O O Hf O O O Hf O O O O O O Hf O O Hf O O Hf O O Hf O Hf O Hf O Hf Hf Hf O Hf O Hf O O O Hf O O O O O O O O O Hf O O Hf Pm O O O Pm Pm Pb O Pb Pm O O O O O Pm O O Pm", "tags": "1110001110011001101110100001111000000010001001111010111100111110101110002211112111212211122112112221222112211121111121111221221112121211221111121111111111111111111", "positions_angstrom": [[4.359, 9.25, 10.521], [9.644, 0.877, 10.648], [1.761, 6.812, 11.268], [5.177, 0.056, 7.075], [10.236, 8.836, 7.461], [8.065, 0.122, 8.774], [5.225, 5.571, 13.31], [1.89, 10.4, 10.939], [5.329, 1.298, 12.824], [1.141, 4.42, 7.854], [4.697, 5.555, 5.894], [10.295, 2.314, 11.004], [6.002, 0.599, 14.158], [2.021, 5.082, 5.49], [1.091, 3.98, 6.288], [0.943, 8.152, 11.571], [7.547, 0.27, 14.763], [6.965, 6.523, 7.038], [9.099, 10.087, 9.87], [4.807, 5.17, 9.574], [1.327, 6.385, 9.758], [5.476, 10.496, 8.638], [7.974, 6.894, 9.403], [4.266, 1.364, 6.676], [8.49, 2.088, 7.045], [3.159, 6.142, 6.02], [2.283, 10.496, 5.704], [4.959, 0.21, 10.155], [1.457, 5.696, 12.376], [1.267, 2.309, 10.269], [4.861, 6.797, 9.472], [9.384, 10.019, 6.665], [2.674, 8.983, 6.218], [4.204, 9.258, 6.795], [2.622, 1.268, 6.688], [8.585, 3.684, 6.701], [8.774, 4.814, 7.882], [2.877, 6.382, 7.607], [2.232, 1.075, 9.876], [6.706, 0.15, 6.469], [2.934, 7.616, 5.336], [1.292, 8.655, 7.05], [0.248, 10.234, 13.009], [8.154, 0.487, 7.196], [1.854, 2.555, 6.11], [8.271, 9.128, 10.848], [3.244, 4.683, 9.532], [3.769, 1.062, 13.146], [5.56, 4.622, 10.88], [9.471, 7.399, 7.268], [5.991, 4.438, 12.461], [7.084, 4.106, 6.111], [6.228, 7.647, 11.456], [10.095, 1.047, 13.685], [5.896, 0.656, 11.414], [3.409, 7.078, 11.531], [10.009, 3.853, 5.855], [5.543, 4.683, 8.258], [2.554, 9.033, 13.409], [8.597, 6.811, 11.992], [7.815, 7.578, 10.859], [7.494, 4.49, 12.929], [1.49, 9.509, 12.281], [2.164, 1.002, 8.248], [4.733, 7.721, 10.775], [2.068, 5.464, 8.671], [0.086, 2.302, 12.682], [3.813, 1.368, 10.132], [5.467, 2.906, 12.754], [8.352, 6.4, 7.9], [6.032, 5.204, 6.784], [10.206, 9.215, 9.041], [9.006, 3.39, 22.718], [1.5, 10.251, 22.1], [1.654, 1.841, 20.494], [2.084, 10.386, 19.039], [6.65, 6.174, 16.021], [9.202, 6.182, 14.596], [2.943, 8.651, 22.548], [8.47, 1.055, 13.653], [6.854, 0.709, 19.33], [5.314, 7.457, 16.856], [9.585, 8.735, 24.363], [5.568, 3.743, 21.422], [1.531, 1.656, 24.024], [2.712, 1.615, 22.362], [-0.278, 1.902, 17.108], [2.027, 5.176, 20.544], [3.078, 1.692, 18.902], [3.76, 3.433, 22.514], [8.318, 1.472, 22.514], [0.25, 0.166, 20.348], [9.803, 0.441, 18.438], [6.442, 4.807, 23.259], [5.599, 10.538, 21.308], [4.554, 7.028, 18.769], [9.397, 7.085, 22.477], [6.844, 7.798, 24.289], [5.568, 6.671, 23.338], [1.9, 6.909, 18.612], [9.511, 10.226, 22.223], [1.136, 3.607, 22.225], [1.612, 8.703, 24.178], [6.457, 2.016, 21.802], [7.616, 1.017, 16.243], [0.258, 6.977, 23.938], [1.354, 6.867, 22.239], [4.149, 1.393, 20.606], [8.271, 5.009, 18.993], [1.63, 1.768, 17.23], [1.524, 5.082, 24.247], [3.069, 8.669, 18.819], [7.204, 6.74, 19.087], [-0.052, 3.844, 16.067], [10.24, 5.795, 16.17], [9.678, 1.818, 20.882], [8.351, 5.295, 22.479], [9.84, 3.369, 18.595], [0.538, 3.55, 20.202], [4.831, 3.736, 19.542], [0.712, 6.965, 20.225], [2.655, 5.228, 22.539], [0.143, 3.439, 23.919], [7.185, 3.643, 17.827], [8.014, 8.594, 22.884], [9.527, 1.474, 24.206], [3.585, 5.234, 19.154], [9.83, 5.29, 20.528], [4.532, 1.59, 17.425], [7.011, 10.388, 22.882], [5.814, 7.544, 20.348], [9.547, 5.265, 24.259], [9.552, 6.259, 17.95], [5.028, 8.443, 22.101], [7.039, 6.878, 21.915], [-0.274, 8.682, 19.953], [3.573, 6.818, 23.6], [3.939, 0.075, 22.786], [7.212, 9.053, 20.722], [7.374, 4.462, 20.746], [6.475, 1.747, 17.814], [2.469, 8.177, 20.693], [4.59, 5.794, 21.231], [0.319, 10.324, 23.812], [8.172, 9.182, 18.679], [4.907, 7.921, 14.802], [6.457, 8.902, 17.247], [7.786, 9.211, 14.688], [3.174, 6.443, 14.058], [7.173, 7.144, 14.003], [5.833, 4.197, 15.88], [4.101, 5.19, 17.026], [2.891, 3.167, 12.406], [9.651, 4.922, 12.67], [3.573, 8.736, 16.86], [0.021, 1.201, 15.199], [4.771, 9.328, 19.752], [2.283, 3.644, 18.699], [3.159, 4.097, 14.301], [2.298, 3.841, 16.299], [1.61, 6.057, 15.681], [9.559, 3.669, 10.753], [3.905, 9.944, 15.008]]}, "notes_on_the_results": {"known_limit": "Where our DFT code holds a lanthanide's 4f shell in the core, it uses pslibrary's PAW files with an added f projector. That projector was set by agreement with VASP, so a repeat in VASP isn't wholly independent. "}, "run_times": ["melt and quench of 2 cells with the learned potential PET-MAD, 64 runs (163 atoms): 2,333 to 4,987 s each on 4 vCPUs (AMD EPYC, Intel Xeon).", "r²SCAN relaxation in our DFT code, 128 runs (163 atoms): 156 to 1,598 s each on 16 vCPUs (AMD EPYC, Intel Xeon).", "HSE06 single point in our DFT code, 4 runs (163 atoms): 1,265 to 1,348 s each on 16 vCPUs (AMD EPYC, Intel Xeon)."]}